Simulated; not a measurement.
{"material": "amorphous Si₃₈H₂₉C₂₁N₁₂ at 2.510 g/cm³", "nominal_atomic_percent": {"C": 21.0, "H": 29.0, "N": 12.0, "Si": 38.0}, "how_its_cells_were_made": "Learned potentials (NEPs) cooled 6 melts of about 125 atoms (starting temperature 3600 to 4000 K) at 8.2 to 35 K/ps, at the stated density. Of several coolings of each, the amorphous one of lowest energy was annealed by the learned potential PET-MAD. The amorphous ones were 6 from the NEP fitted to PBEsol. VASP, in r²SCAN+rVV10 without spin, then relaxed each glass's atoms at 0 K. Springs hindered gas molecules from forming while it was hot. The density is an input. So fast a quench leaves far more dangling bonds than a real film has, and the composition may really crystallise or unmix.", "cell": "Number 4 of 6. One cell's values scatter about the glass's.", "atoms_in_the_cell": {"C": 27, "H": 37, "N": 15, "Si": 48}, "structure": {"method": "A learned potential's quench, last relaxed in r²SCAN+rVV10 by our DFT code.", "cubic_cell_side_angstrom": 10.83, "positions_angstrom": {"C": [[3.2, 10.04, 2.99], [1.14, 0.78, 4.6], [1.78, 2.39, 9.19], [7.71, 7.88, 5.91], [6.69, 2.6, 7.04], [3.39, 2.35, 3.26], [8.3, 0.77, 9.05], [8.56, 6.22, 8.64], [8.58, 0.04, 5.44], [8.87, 10.26, 1.03], [0.42, 10.62, 9.74], [4.69, 8.59, 5.39], [2.98, 10.79, 7.37], [5.19, 1.59, 8.96], [6.36, 10.11, 7.35], [0.1, 5.04, 10.08], [8.64, 5.08, 1.0], [5.71, 7.27, 8.0], [3.55, 2.76, 6.54], [2.56, 4.49, 0.76], [9.98, 2.27, 0.15], [0.5, 6.67, 1.7], [3.44, 7.22, 2.53], [9.24, 7.76, 3.09], [5.4, 4.65, 1.79], [4.75, 4.53, 9.15], [5.31, 0.69, 4.99]], "H": [[6.34, 10.55, 10.77], [3.08, 10.6, 10.03], [1.21, 5.64, 5.81], [0.89, 7.3, 7.54], [1.8, 7.13, 10.21], [9.63, 6.07, 5.22], [7.48, 3.04, 2.59], [3.4, 6.85, 9.17], [7.78, 1.76, 1.47], [10.35, 8.28, 5.53], [3.02, 7.78, 7.3], [9.89, 2.46, 5.18], [5.04, 9.0, 1.12], [6.05, 7.22, 1.64], [9.82, 5.1, 3.37], [4.92, 9.31, 9.57], [8.0, 3.29, 4.68], [0.94, 8.25, 3.93], [6.55, 5.97, 10.47], [2.19, 8.57, 8.98], [9.2, 4.18, 6.42], [6.38, 1.68, 0.55], [0.17, 4.01, 1.88], [2.74, 8.92, 0.39], [1.78, 5.1, 3.32], [5.39, 0.74, 2.31], [0.95, 9.34, 6.31], [9.79, 1.42, 2.8], [0.91, 3.18, 6.61], [3.64, 4.93, 3.69], [7.56, 5.2, 3.36], [2.22, 8.1, 5.01], [4.53, 10.83, 0.4], [1.44, 3.63, 4.73], [7.33, 8.19, 1.24], [4.98, 6.83, 10.75], [7.36, 1.12, 3.25]], "N": [[9.83, 3.21, 8.32], [7.5, 3.61, 9.69], [4.03, 2.47, 0.47], [4.2, 5.66, 6.27], [10.17, 8.06, 10.38], [7.52, 8.76, 9.7], [5.52, 3.7, 4.64], [0.57, 9.64, 1.84], [5.84, 6.53, 4.08], [9.36, 9.21, 7.83], [6.95, 5.21, 6.3], [2.18, 5.01, 8.18], [0.03, 0.82, 7.11], [6.86, 9.38, 3.53], [1.59, 1.29, 1.33]], "Si": [[4.35, 0.68, 3.36], [10.01, 5.0, 8.42], [0.81, 1.43, 10.55], [7.27, 4.42, 2.15], [8.98, 8.02, 9.11], [1.48, 10.72, 6.25], [4.52, 3.81, 3.26], [8.05, 8.94, 2.27], [6.71, 0.95, 7.99], [8.83, 2.47, 9.53], [3.64, 8.84, 1.56], [3.63, 4.48, 7.43], [4.31, 7.35, 6.74], [5.28, 2.41, 5.8], [1.77, 4.27, 9.76], [9.13, 1.23, 1.47], [4.34, 4.14, 0.25], [7.11, 0.15, 4.33], [4.79, 6.38, 9.34], [9.92, 10.74, 8.4], [5.1, 1.27, 10.76], [0.2, 8.18, 2.68], [1.54, 0.04, 2.66], [5.15, 6.42, 2.47], [7.74, 10.33, 10.4], [10.49, 9.62, 0.33], [9.62, 6.09, 2.29], [4.79, 10.23, 6.29], [5.59, 5.3, 5.28], [2.1, 5.86, 2.09], [3.32, 8.44, 4.08], [0.46, 2.46, 7.8], [0.46, 6.76, 10.72], [3.42, 1.67, 8.1], [9.25, 7.48, 4.95], [10.17, 4.04, 0.64], [10.09, 1.01, 5.38], [2.19, 10.03, 9.01], [2.71, 2.61, 1.52], [6.33, 8.11, 4.65], [7.84, 3.74, 6.07], [8.1, 9.55, 6.6], [7.29, 6.59, 7.23], [6.06, 3.28, 8.72], [6.08, 8.9, 8.73], [2.29, 2.43, 4.83], [0.96, 5.84, 7.25], [7.81, 5.3, 10.17]]}}, "density": {"method": "It's an input.", "g_per_cm3": 2.51}, "pressure": {"method": "The static pressure at that density, in r²SCAN+rVV10 by our DFT code.", "known_error": "It was within 1.5 GPa of VASP's in 19 films. It depends on the quench, and isn't a prediction of a deposited film's stress.", "gpa": -0.9}, "thermal_conductivity": {"method": "Calculated by the harmonic theory of Allen and Feldman, in r²SCAN+rVV10 without spin, by our plane-wave PAW DFT code. That relaxed the cell's atoms again at its volume, to 0.003 eV/Å, and found its force constants by perturbation theory, at 500 eV and the k-point (¼, ¼, ¼). They were interpolated to 4×4×4 wavevectors, with the long-ranged forces of the Born charges. A mode's diffusivity sums its couplings to the others by the heat flux, and we gave that sum's delta function a Gaussian's standard deviation of 1.7 meV, which is four spacings of the lower half of the modes. The modes have Bose–Einstein statistics, and the structure is frozen at every temperature. Anharmonicity, the long free paths of sound waves, any electrons' heat and a film's interfaces are left out.", "known_error": "It failed its check, and can read far too low. For 17 films of silicon nitride, silicon and carbon at room temperature, it gave a median 0.7 of the measured value, and 0.4 to 1.0 for eight in ten. It told them apart no better than one constant does. Hydrogenated silicon came out at a third of the measured value, and a bulk diamond-like carbon at under a tenth. Three carbon films read 0.8 to 1.5 at room temperature, and 0.4 to 0.9 at 100 K.", "cautions": ["Some of these results are doubtful; see the notes after them."], "at_300_k_w_per_m_k": 1.07, "along_x_y_and_z_at_300_k_w_per_m_k": [1.03, 1.23, 0.954], "by_temperature_w_per_m_k": {"100 K": 0.435, "150 K": 0.668, "200 K": 0.841, "250 K": 0.971, "300 K": 1.07, "400 K": 1.21, "500 K": 1.29, "600 K": 1.34}, "notes_on_the_results": {"cautions": ["In this cell, halving or doubling the Gaussian changes the value at 100 K by 21%."]}}, "dielectric_response": {"method": "Perturbation theory in r²SCAN+rVV10 by our DFT code, on a shifted 2×2×2 mesh, with the ions' part from the harmonic modes at Γ. One soft mode can dominate that part in a cell.", "known_error": "These weren't checked against measurements, and defect levels in a quenched cell's gap can inflate them. In 16 cells the electronic constant was a median 7% above that of a method in VASP, and the static one 11%.", "electronic_dielectric_constant": 5.38, "static_dielectric_constant": 8.66, "mean_born_charges_e": {"C": -2.44, "H": -0.5, "N": -2.71, "Si": 2.61}}, "run_times": ["r²SCAN+rVV10 relaxation, perturbation theory with a field and Allen–Feldman sums in our DFT code (127 atoms): 710 s on 16 vCPUs (AMD EPYC)."]}